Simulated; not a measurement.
{"formula": "Ba2Au2BiSb", "space_group": "P-6m2", "property": "optical response and colour of a metal", "method": {"name": "r²SCAN+rVV10", "program": "dft", "known_error": "In our tests on 21 metals, its reflectance near 633 nm missed the measured one by 4 percentage points in the median, but by 19 to 28 in copper, TiN and AuAl₂, and in an earlier test by 38 in VN."}, "notes": ["The spectrum is that of independent particles, without local fields or spin–orbit coupling. The free electrons' damping isn't calculated, but taken as 0.1 eV. The transitions between bands are smeared by 0.1 eV, and their lifetimes, which would smooth peaks and dips, are left out.", "A reflectance is a flat surface's at normal incidence, and the colour is that of its mirror reflection in daylight. They and ε are means over polarisations. The film is free-standing and has that mean ε, and the sunlight is AM1.5G. The sphere is far smaller than the wavelength, and a value for a range is a mean over photon energy.", "r²SCAN+rVV10 puts the filled d bands of Au too high, so any transitions from them begin too low, in a true metal by some tenths of an eV."], "caution": "Some of these results are doubtful; see the notes after them.", "values": {"unscreened_plasma_energy_of_free_electrons_eV": null, "polarisation_of_plasmon_and_onset": "none, as they are those of the mean ε", "lowest_plasmon_eV": null, "interband_onset_eV": null, "reflectance_percent": {"450 nm": 42, "550 nm": 50, "633 nm": 52, "650 nm": 52}, "permittivity_at_633_nm": {"ε1": 12, "ε2": 25}, "interband_ε2": {"0.5 eV": 7.9, "0.75 eV": 10, "1 eV": 10, "1.25 eV": 8.3, "1.5 eV": 9.0, "2 eV": 25, "3 eV": 9.2, "5 eV": 6.7}, "colour_CIELAB": {"L*": 76, "a*": -1, "b*": 9, "C*": 9}, "sunlight_absorbed_by_an_opaque_piece_percent": 56, "daylight_through_a_10_nm_film_percent": 24, "width_of_hyperbolic_range_eV": 0.0, "absorption_of_a_small_sphere_in_water_um2_per_um3": {"400 to 700 nm": 15, "700 to 1350 nm": 2.3}, "mean_interband_ε2_from_800_to_2500_nm": 9.3}, "structure": {"cell": {"a": 4.844, "c": 9.289}, "sites": [["Ba", "2g", 0, 0, 0.2462], ["Au", "1c", "1/3", "2/3", 0], ["Au", "1f", "2/3", "1/3", 0.5], ["Bi", "1d", "1/3", "2/3", 0.5], ["Sb", "1e", "2/3", "1/3", 0]], "relaxed_in": "r²SCAN+rVV10", "starting_structure": "a calculated one from the Open Quantum Materials Database"}, "ground_state": {"method": "r²SCAN+rVV10", "program": "dft", "energy_above_hull_meV_per_atom": 5, "magnetic_order": "none"}, "notes_on_the_results": {"notes": ["In this method it is a semimetal, whose few free carriers depend on how the Fermi level is smeared. Their plasma energy comes out about 1.2 eV (1.4 across c and 0.4 along c), which is too rough to count as a value, and the plasmon gets none either.", "Up to 8 eV, the mean ε₂ of the transitions between bands has local peaks of 10 at 0.9 eV and 25 at 2.0 eV. It is already over 1 at 0.3 eV, the lowest energy that is looked at, so no onset is given.", "At 633 nm, depending on the polarisation, it reflects 55% across c and 47% along c, a contrast of 8 points.", "The absorption of a small sphere of it in water has no strong, clear peak between 0.5 and 5 eV, but rises to 66 μm² per μm³ by 5 eV. The sphere's plasmon needs ε₁ near −3.5 and a small ε₂.", "From 3.86 eV to 6.50 eV, ε₁ is negative for one polarisation and positive for another, and that is the widest of several such stretches. But to count as hyperbolic it has to be larger in size than ε₂ in both, and no such range is 0.05 eV wide. Within that stretch it comes nearest at 4.64 eV, where ε is −2.4 + 6.7i across c and 4.7 + 9.0i along c.", "The remaining notes are on the crystal's structure and ground state.", "The ground state's bands, in r²SCAN+rVV10, touch or overlap only slightly, and that functional can close a real gap."]}, "run_times": {"this_property": ["r²SCAN+rVV10 single point with independent-particle optics (6 atoms, 256 k-points, 62 empty bands, k·p interpolation between the k-points): 31 min on 4 vCPUs (AMD EPYC)."]}}